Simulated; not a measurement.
{"formula": "PtTe2", "space_group": "P-3m1", "property": "core-level binding energy in X-ray photoemission", "of": {"line": "Te 3d5/2"}, "method": {"name": "HSE06 without the valence electrons' spin–orbit coupling, with a core electron lifted to the Fermi level on one atom in a supercell of 36 atoms, and the valence electrons relaxed (ΔSCF)", "program": "dft", "known_error": "In our tests without moments, this calculation in HSE06 put 15 measured lines of elements past Ti too low by 0.4 to 2.8 eV, so only differences between one element's crystals should be set against measurements."}, "notes": ["The energies are the calculation's own, with no measured line to set their scale. In the supercell, the DFT code's search for a lower state of the electrons was off. Satellites, vibrations and surfaces are left out."], "values": {"binding_energy_from_the_fermi_level_eV": 570.16, "counted_from": "the Fermi level"}, "structure": {"cell": {"a": 4.041, "c": 5.301}, "sites": [["Pt", "1a", 0, 0, 0], ["Te", "2d", "1/3", "2/3", 0.2569]], "relaxed_in": "r²SCAN+rVV10", "starting_structure": "a measured one from the Crystallography Open Database"}, "ground_state": {"method": "r²SCAN+rVV10", "program": "dft", "energy_above_hull_meV_per_atom": 0, "magnetic_order": "none"}, "notes_on_the_results": {"notes": ["The same calculation in plain r²SCAN gives 572.78 eV. Part of that difference is the core's own, and alike in all of the element's crystals."]}, "run_times": {"this_property": ["HSE06 single point (3 atoms, 432 k-points): 3.5 min on 16 vCPUs (AMD EPYC).", "HSE06 ΔSCF core-level binding energy from a ground state and a spin-polarised core-hole run (36 atoms, 36 k-points): 1.9 h on 32 vCPUs (Intel Xeon).", "r²SCAN+rVV10 single point (3 atoms, 432 k-points): 8 s on 4 vCPUs (AMD EPYC).", "r²SCAN single point (3 atoms, 432 k-points): 8 s on 4 vCPUs (AMD EPYC).", "r²SCAN ΔSCF core-level binding energy from a ground state and a spin-polarised core-hole run (36 atoms, 36 k-points): 3.6 min on 16 vCPUs (AMD EPYC).", "Together these used 63 vCPU-hours."]}}